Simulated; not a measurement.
{"formula": "Zr2Fe", "space_group": "C2/m", "property": "Bader charges", "method": {"name": "r²SCAN, with Bader's analysis of the density", "program": "our DFT code", "known_error": "In our tests on over 100 crystals, our DFT code's and VASP's mean charges of an element differed by 0.01 e in the median, and by about 0.3 e at most, in perchlorates, where our DFT code's match a calculation with all the electrons."}, "notes": ["Sites are numbered by element in the order of the structure's list, and are given only where an element's atoms differ by 0.05 e or more.", "A Bader charge is not an oxidation state: in a salt it's usually smaller, and in an alloy it also counts how the atoms share the space.", "Our own script averages the atoms' charges, and gives any maximum of the density on a bond between two like atoms of a non-metal or metalloid to those atoms.", "Electrons between the atoms, as in an electride, count as an atom's unless the density has a maximum there.", "The remaining notes are on the crystal's structure and ground state.", "r²SCAN puts the magnetic metals Cr, Fe and Co too low in energy beside many of their compounds, so one that has been made can seem unstable, most of all where that element is among its competing phases.", "r²SCAN can give a metal moments that are too large, or that the real one lacks, and can choose the wrong order."], "caution": "The crystal's structure or ground state is in some doubt; see the notes after the results.", "values": {"mean_charges_e": {"Zr": 0.83, "Fe": -1.65}, "charges_of_unlike_sites_e": {"Zr1": 1.0, "Zr2": 0.65}, "mean_basin_volumes_Å3": {"Zr": 18.6, "Fe": 20.5}}, "structure": {"cell": {"a": 11.099, "b": 3.349, "c": 7.511, "beta": 124.33}, "sites": [["Zr", "4i", 0.0867, 0, 0.3737], ["Zr", "4i", 0.3384, 0, 0.929], ["Fe", "4i", 0.3646, 0, 0.3234]], "relaxed_in": "r²SCAN", "starting_structure": "a calculated one from the Alexandria database"}, "ground_state": {"method": "r²SCAN", "program": "our DFT code", "energy_above_hull_meV_per_atom": 119, "magnetic_order": "antiferromagnetic"}, "notes_on_the_results": {"notes": ["The remaining notes are on the crystal's structure and ground state.", "Another structure of this formula, a measured one (COD 1523794) in space group I4/mcm, lies 7 meV per atom below the crystal."]}, "run_times": {"this_property": ["Our DFT code, r²SCAN single point with Bader charges (12 atoms, 378 k-points, spin-polarised): 2.5 min on 16 vCPUs (Intel Xeon)."]}}